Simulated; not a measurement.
{"formula": "Ag7Te2Se2", "space_group": "Cm", "property": "orbital make-up of the electronic states", "method": {"name": "r²SCAN, with Löwdin's projections of the states", "program": "our DFT code", "known_error": "In our tests on 61 crystals, our DFT code and VASP agreed within 0.05 eV on a centre and 1 point on a share nine times in ten, but another choice of orbitals often changes a share by 10 to 60% of itself, and typically moves a centre by 0.1 eV, or by 0.3 for an early metal's d and 0.7 for a metal's p."}, "notes": ["Our DFT code projects the states on free atoms' orbitals, made orthogonal by Löwdin's method, and our own script averages over energy, so counts and shares are approximate.", "A shell's centre is the mean energy of the middle 80% of its filled states, over all its element's atoms, and its marks are the means around their 10% and 90% points. Its count includes its share of the bonds, so a formally empty shell has one too.", "Energies are from the Fermi level, and states are counted down to −12 eV, or −17 for Te 5s, Te 5p and Se 4p. A shell may have gaps between its marks, so its centre is a mean and needn't be a level. Weight in a distant band can pull a mark far out, and the centre too.", "Densities of states are of both spins, and are converged to about 5%, except beside narrow peaks and in dips. Those at the Fermi level are averaged over about 0.1 eV, so beside a steep edge they take in its tail.", "The rest of the states lies in shells that aren't named, such as most elements' outer s, or in no orbital, as between the atoms. Most metals' empty p shells aren't projected on, so their neighbours' counts and shares take in part of that weight.", "These states are calculated without spin–orbit coupling, which would split Se 4p and Te 5p."], "structure": {"cell": {"a": 9.354, "b": 8.956, "c": 6.345, "beta": 93.26}, "sites": [["Ag", "2a", 0, 0, 0], ["Ag", "2a", 0.1104, 0, 0.5808], ["Ag", "2a", 0.4443, 0, 0.6213], ["Ag", "4b", 0.3156, 0.2617, 0.1086], ["Ag", "4b", 0.3442, 0.3216, 0.6298], ["Te", "4b", 0.0593, 0.2677, 0.3753], ["Se", "2a", 0.2727, 0, 0.9344], ["Se", "2a", 0.719, 0, 0.8921]], "relaxed_in": "r²SCAN", "starting_structure": "a calculated one from the Alexandria database"}, "values": {"filled_shells": {"Ag 4d": {"electrons_per_atom": 9.8, "centre_eV": -4.0, "lower_mark_eV": -5.1, "upper_mark_eV": -2.6}, "Te 5s": {"electrons_per_atom": 1.9, "centre_eV": -11.24, "lower_mark_eV": -11.4, "upper_mark_eV": -7.1}, "Te 5p": {"electrons_per_atom": 4.7, "centre_eV": -2.56, "lower_mark_eV": -5.1, "upper_mark_eV": -0.4}, "Se 4p": {"electrons_per_atom": 4.8, "centre_eV": -2.96, "lower_mark_eV": -5.5, "upper_mark_eV": -0.6}}, "states_at_the_fermi_level_per_eV_per_atom": 0.44, "mean_states_per_eV_per_atom_in_ranges_from_the_fermi_level": {"−1.5 to 0 eV": 0.63, "−0.3 to 0 eV": 0.52, "0 to 0.3 eV": 0.29, "0 to 1.5 eV": 0.065}, "shares_at_the_fermi_level_percent": {"Te 5p": 45, "Se 4p": 26, "Ag 4d": 23, "the rest": 6}, "states_at_the_fermi_level_per_eV_per_atom_of_its_element": {"Ag 4d": 0.16, "Te 5s": 0.008, "Te 5p": 1.1, "Se 4p": 0.62}}, "ground_state": {"method": "r²SCAN", "program": "our DFT code", "energy_above_hull_meV_per_atom": 38, "magnetic_order": "none"}, "notes_on_the_results": {"notes": ["Within 1.5 eV of the Fermi level the density of states, per eV and atom and averaged over about 0.1 eV, is highest (0.82) at −1.15 eV. Unaveraged, it is under 0.002, as in a gap or a very light band, from about +0.38 to +1.03 eV."]}, "run_times": {"this_property": ["Our DFT code, r²SCAN single point with density of states (11 atoms, 6×6×6 k-mesh, 1,100-point k-mesh for the density of states): 99 s on 16 vCPUs (AMD EPYC)."]}}